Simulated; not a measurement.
{"formula": "C7H7ClN2O3", "space_group": "C2/c", "property": "electric field gradients and quadrupole couplings", "method": {"name": "r²SCAN+rVV10", "program": "dft", "known_error": "In our tests on 74 crystals, 83 quadrupole couplings of various elements lay typically 10% from the measured ones, and within 25% four times in five, though small ones can be far off."}, "notes": ["The gradients are for atoms at rest. Vzz is the tensor's principal value of largest size. A coupling is the size of eQVzz/h, for the isotope's tabulated quadrupole moment Q (Stone, IAEA, INDC(NDS)-0833, 2021). A site's number counts its element's sites in the structure's order.", "Our tests had no ²H, and no ¹⁴N in a molecule. Where water or a CH₃, NH₃ or NH₄ group turns, a measured coupling is an average, and can be far smaller.", "The remaining notes are on the crystal's structure and ground state.", "In a crystal of molecules, the gap in r²SCAN+rVV10 was typically 35 to 45% narrower than by G₀W₀ in our tests."], "caution": "Some of these results are doubtful; see the notes after them.", "structure": {"cell": {"a": 25.11, "b": 4.912, "c": 14.545, "beta": 110.14}, "sites": [["C", "8f", 0.0708, 0.0586, 0.062], ["C", "8f", 0.0736, 0.2709, 0.9056], ["C", "8f", 0.0914, 0.1309, 0.6374], ["C", "8f", 0.091, 0.064, 0.9847], ["C", "8f", 0.1329, 0.3176, 0.6369], ["C", "8f", 0.1323, 0.1301, 0.486], ["C", "8f", 0.154, 0.3213, 0.5605], ["H", "8f", 0.0194, 0.4504, 0.3487], ["H", "8f", 0.0391, 0.2063, 0.0637], ["H", "8f", 0.0747, 0.1308, 0.6968], ["H", "8f", 0.1494, 0.4632, 0.6957], ["H", "8f", 0.1857, 0.4666, 0.5562], ["H", "8f", 0.2434, 0.0314, 0.2345], ["H", "8f", 0.2441, 0.1992, 0.144], ["O", "8f", 0.0289, 0.4126, 0.9043], ["O", "8f", 0.1008, 0.3056, 0.8515], ["O", "8f", 0.2345, 0.211, 0.2034], ["N", "8f", 0.1517, 0.1509, 0.4087], ["N", "8f", 0.17, 0.2058, 0.3522], ["Cl", "4c", 0.25, 0.25, 0], ["Cl", "4e", 0, 0.1721, 0.25]], "relaxed_in": "r²SCAN+rVV10", "starting_structure": "a measured one from the Crystallography Open Database"}, "values": {"sites": {"C1": {"Vzz_1e21_V_per_m2": 3.53, "asymmetry": 0.21}, "C2": {"Vzz_1e21_V_per_m2": 3.32, "asymmetry": 0.71}, "C3": {"Vzz_1e21_V_per_m2": 4.49, "asymmetry": 0.21}, "C4": {"Vzz_1e21_V_per_m2": 2.27, "asymmetry": 0.77}, "C5": {"Vzz_1e21_V_per_m2": 3.62, "asymmetry": 0.2}, "C6": {"Vzz_1e21_V_per_m2": 4.4, "asymmetry": 0.52}, "C7": {"Vzz_1e21_V_per_m2": 3.54, "asymmetry": 0.61}, "H1": {"Vzz_1e21_V_per_m2": 2.41, "asymmetry": 0.13, "isotope": "2H", "quadrupole_coupling_size_MHz": 0.167, "highest_NQR_line_MHz": 0.13}, "H2": {"Vzz_1e21_V_per_m2": 2.82, "asymmetry": 0.04, "isotope": "2H", "quadrupole_coupling_size_MHz": 0.195, "highest_NQR_line_MHz": 0.148}, "H3": {"Vzz_1e21_V_per_m2": 2.73, "asymmetry": 0.02, "isotope": "2H", "quadrupole_coupling_size_MHz": 0.188, "highest_NQR_line_MHz": 0.142}, "H4": {"Vzz_1e21_V_per_m2": 2.84, "asymmetry": 0.03, "isotope": "2H", "quadrupole_coupling_size_MHz": 0.196, "highest_NQR_line_MHz": 0.149}, "H5": {"Vzz_1e21_V_per_m2": 2.6, "asymmetry": 0.06, "isotope": "2H", "quadrupole_coupling_size_MHz": 0.18, "highest_NQR_line_MHz": 0.137}, "H6": {"Vzz_1e21_V_per_m2": 3.38, "asymmetry": 0.14, "isotope": "2H", "quadrupole_coupling_size_MHz": 0.234, "highest_NQR_line_MHz": 0.183}, "H7": {"Vzz_1e21_V_per_m2": 3.72, "asymmetry": 0.13, "isotope": "2H", "quadrupole_coupling_size_MHz": 0.257, "highest_NQR_line_MHz": 0.201}, "O1": {"Vzz_1e21_V_per_m2": 12.5, "asymmetry": 0.23, "isotope": "17O", "quadrupole_coupling_size_MHz": 7.76, "highest_NQR_line_MHz": 2.3}, "O2": {"Vzz_1e21_V_per_m2": -14.1, "asymmetry": 0.09, "isotope": "17O", "quadrupole_coupling_size_MHz": 8.72, "highest_NQR_line_MHz": 2.61}, "O3": {"Vzz_1e21_V_per_m2": -13.6, "asymmetry": 0.79, "isotope": "17O", "quadrupole_coupling_size_MHz": 8.44, "highest_NQR_line_MHz": 2.31}, "N1": {"Vzz_1e21_V_per_m2": -2.23, "asymmetry": 0.19, "isotope": "14N", "quadrupole_coupling_size_MHz": 1.1, "highest_NQR_line_MHz": 0.881}, "N2": {"Vzz_1e21_V_per_m2": -8.08, "asymmetry": 0.5, "isotope": "14N", "quadrupole_coupling_size_MHz": 3.99, "highest_NQR_line_MHz": 3.49}, "Cl1": {"Vzz_1e21_V_per_m2": 3.69, "asymmetry": 0.94, "Vzz_axis": "towards a neighbouring H", "isotope": "35Cl", "quadrupole_coupling_size_MHz": 7.29, "highest_NQR_line_MHz": 4.15}, "Cl2": {"Vzz_1e21_V_per_m2": -4.17, "asymmetry": 0.45, "Vzz_axis": "along a", "isotope": "35Cl", "quadrupole_coupling_size_MHz": 8.23, "highest_NQR_line_MHz": 4.25}}}, "ground_state": {"method": "r²SCAN+rVV10", "program": "dft", "energy_above_hull_meV_per_atom": 307, "magnetic_order": "none"}, "notes_on_the_results": {"notes": ["By Löwdin's projections, Cl1's p orbital along the axis of Vzz holds 1.84 electrons, and the two across it 1.95 each on average; Cl2's p orbital along the axis of Vzz holds 1.96 electrons, and the two across it 1.85 each on average. These counts move charge from anions to cations, so they compare only between sites with like neighbours, and to about 0.03 electron. In our tests an imbalance of under 0.2 electron followed the gradient poorly.", "Where the asymmetry is near 1, Vzz's sign and axis say little.", "The remaining notes are on the crystal's structure and ground state.", "Its volume ends 7% smaller than in the measured structure from which it began. The calculation leaves out thermal and zero-point expansion."]}, "run_times": {"this_property": ["r²SCAN+rVV10 single point with electric field gradients (80 atoms, 60 k-points): 34 s on 16 vCPUs (Intel Xeon).", "r²SCAN+rVV10 single point (80 atoms, 60 k-points): 78 s on 16 vCPUs (Intel Xeon).", "Together these used 30 vCPU-minutes."]}}